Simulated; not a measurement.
{"formula": "TiIr4Zn2Sn", "space_group": "P4/mmm", "property": "band gap", "method": {"name": "HSE06, without phonons or spin–orbit coupling", "program": "dft", "known_error": "In our tests HSE06 closed several narrow gaps, of up to 0.3 eV, and an optical one of 0.75 eV. A zero can also be false where the real crystal has a lower symmetry."}, "structure": {"cell": {"a": 4.237, "c": 6.535}, "sites": [["Ti", "1a", 0, 0, 0], ["Ir", "4i", 0, 0.5, 0.2426], ["Zn", "1b", 0, 0, 0.5], ["Zn", "1c", 0.5, 0.5, 0], ["Sn", "1d", 0.5, 0.5, 0.5]], "relaxed_in": "r²SCAN", "starting_structure": "a calculated one from the Open Quantum Materials Database"}, "values": {"band_gap_eV": 0.0, "band_gap_with_spin_orbit_eV": null}, "ground_state": {"method": "r²SCAN", "program": "dft", "energy_above_hull_meV_per_atom": 60, "band_gap_eV": 0.0, "band_gap_with_spin_orbit_eV": 0.0, "magnetic_order": "none"}, "notes_on_the_results": {"notes": ["HSE06 with spin–orbit coupling wasn't run, since so plain a metal would have no gap with it either."]}, "run_times": {"this_property": ["HSE06 single point with band energies (8 atoms, 128 k-points, bands at 7 k-points): 20 s on 16 vCPUs (AMD EPYC)."]}}